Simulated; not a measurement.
{"what": "the As 3d XPS line at a defect", "defect": "As in place of Ga (an antisite)", "passivant": "H", "place": "8.3 Å into the In₀.₅Ga₀.₅As from interface 1, the upper As-terminated (001) face of In₀.₅Ga₀.₅As under Al₂O₃", "stack": "Al₂O₃ on As-terminated In₀.₅Ga₀.₅As(001)", "model": "The clean cell has 247 atoms and is 11.8 × 11.7 Å in the plane. It repeats 20 Å of In₀.₅Ga₀.₅As and 12 Å of amorphous Al₂O₃, with no vacuum. The cell is a periodic stack of 20 Å of In₀.₅Ga₀.₅As(001), at its own r²SCAN lattice in the plane, and 12 Å of amorphous Al₂O₃, of about 3.2 g/cm³. The alloy is ordered, with In and Ga in alternate planes that are normal to the interface. The channel's two faces have 13 As–Al and 4 As–H bonds, and 4 As–As between their own atoms. The film has just enough oxygen to close every shell. The learned potentials NEP89 and PET-MAD melted the film and cooled it over about 110 ps, with restraints that kept the faces' chosen bonds, the layers and a small dipole, and kept it from crystallising. It was chosen from several such quenches for a clean gap and a weak field in the channel, in r²SCAN. r²SCAN made and undid 12 defects in it, to let it settle, and relaxed its atoms and its period. A real interface has many local structures, and this is only one model. Its faces' As was allowed to bond to the film's metal but not to O, which sets a large dipole. Seven As atoms there are threefold. In HSE06 the film's bands, and probably its defects' levels with them, lie 1.7 eV lower against the channel than on a cation-terminated (001) face, and the barrier for electrons is 1.1 eV in place of 2.8. Measured barriers are nearer the latter.", "method": "XPS binding energies by ΔSCF in VASP 6.6.1, with plane waves to 420 eV and PAW potentials, in the screened hybrid HSE06, the meta-GGA r²SCAN and the GGA PBEsol, each self-consistent. A binding energy is the total energy with one core electron taken from one atom, less the ground state's, with the atoms held. The valence electrons relax about the hole. The hole is spherical and has no spin, and the other core electrons are frozen, so there are no multiplets, spin–orbit splittings, satellites or widths. The structures were relaxed beforehand in our DFT code's HSE06. The runs have the one k-point (¼, ¼, ¼). The electron leaves the cell, and the hole's periodic images are removed by this study's own solution of Komsa and Pasquarello's model, with the layers' calculated optical permittivities. That leaves a lone hole at its nearest interface, with the thick layer on each side going on for ever, and with any layer of under 8.5 Å between them as it is. No layer has free carriers. The defect has the lowest form that a search found near its site, from starts that were built by rule or proposed by learned potentials. It's named as it was built, and its bonds show what it became. Only a few of the added and near atoms have a hole. Most near ones were picked for a bond to an added atom or for the largest change of their potential in our DFT code, so they aren't typical. Each charge has the spin that a search for lower electronic states found in our DFT code, and keeps it with the hole. Of the charges that stayed at the defect, those given are up to three that HSE06 has lowest as the Fermi level crosses the gap of In₀.₅Ga₀.₅As, with the one at its top, and the neutral one of a bare O vacancy. None under −4 was tried, and those over +4 only for some impurities and added protons. The defect's own images are removed by that model too, with static permittivities, and its cell is lined up with the clean stack at the far atoms. The PAW files are Al_GW, As_GW, Ga_d, H, In_d and O. VASP's warning from BRMIX comes once, as a charged cell's run starts from neutral atoms' densities, and is harmless there. Where mixing didn't settle, a run went on by direct minimisation, and any error from FEXCP is that first try's.", "known_errors": "Against measurements, this study's HSE06 values (r²SCAN's at metals) were off on average by 0.32 eV (28.4%) in 55 shifts of atoms at interfaces or defects (with the right sign in 50 of the 51 of 0.3 eV or more), 0.33 eV (12.1%) in 16 shifts between layers (with the right sign in 16 of the 16 of 0.3 eV or more) and 0.42 eV (42% of a typical shift of 1 eV) in 38 lines counted from another element's or from a metal's Fermi level. Our marks are 25% with nine right signs in ten for each of the first two groups, and 0.5 eV for the third. By those, the first misses. Without GeO₂'s values, whose miss led us to change Ge's PAW file, the first group was 0.29 eV (26.6%) off, and the first misses. 49 more measured values have no calculated one. A measured peak's assignment to a bonding is itself often inferred, and some were measured on another shell, as Ga's and Ge's 3d. Of the shifts in the first two groups, As's 2 were 0.53 eV (54%) off. As a test of the frozen core, HSE06's shifts between gas molecules were set against all-electron ΔSCF in PySCF: As 3d was, in one shift, 0.16 eV (4%) too large. In r²SCAN, a cell of twice the area moved six shifts in three clean stacks by up to 0.04 eV (4% of a shift of 1 eV), and a 4 × 4 mesh of k-points by up to 0.01. A shift between two layers includes this model's interface dipole. Its error can only be judged from the band offsets, which have the functional's own error too. In our DFT code's HSE06 its barrier for holes from In₀.₅Ga₀.₅As into amorphous Al₂O₃, as a mean over its interfaces, is 1.17 eV (44%) over one laboratory's measurement. Over this study's defects the size checks average 0.02, 0.03 and 0.07 eV at charges 0, ±1 and ±2 (about 9, 3 and 6% of the initial-state changes), though far-reaching forms have none. At ±3 and ±4, where few have one, the correction for the defect's images averages 0.4 eV (25%). No higher charge has one, so those are the least sure. ", "conventions": "A shift is positive where the binding energy is higher, and counts from a layer's mean line in the clean stack: As 3d from that of the In₀.₅Ga₀.₅As. A mean line is that of the layer's regular inner atoms, with their mean initial state and the mean screening of up to three of them. A shift's initial-state part is that of the core's Kohn–Sham level in the ground state, and its final-state part is the rest, which comes from how the hole is screened. Each binding energy is calculated as a difference from the same line in a gas. A shift uses no measured value. The valence edge of In₀.₅Ga₀.₅As is its bulk's, at the layer's middle in the clean stack, in each functional's own bands, and a crystal's includes spin–orbit coupling. Its distance from this cell's last filled level is our DFT code's, with r²SCAN's for PBEsol. A measurement from the Fermi level is higher by that level's height over the edge. An IAO charge is an atom's charge in our DFT code's intrinsic atomic orbitals, in HSE06, without the hole. Atoms keep their numbers in the clean stack. A depth counts from the plane that divides two layers, which an interface's own atoms can lie on either side of. Interface 1 is the upper As-terminated (001) face of In₀.₅Ga₀.₅As under Al₂O₃. Interface 2 is the lower As-terminated (001) face of In₀.₅Ga₀.₅As under Al₂O₃. Added atoms follow the last. A change is an atom's binding energy with the defect, less its own in the clean stack. Places in Å count from the defect's centre, with z across the layers.", "mean_lines_of_the_clean_stack": [{"line": "As 3d", "layer": "In₀.₅Ga₀.₅As", "inner_atoms": 40, "of_which_a_hole_counts_in_the_mean": 1, "shift_eV": "the zero", "As 3d binding energy from the valence edge of In₀.₅Ga₀.₅As, less that of gaseous AsH₃ from the vacuum, eV": {"HSE06": -8.48, "r²SCAN": -8.38, "PBEsol": -8.05}, "standard_deviation_of_their_initial_state_shifts_in_PBEsol_eV": 0.08, "slope_of_the_layer's_initial_state_shifts_along_z_in_PBEsol_eV_per_nm": 0.02, "part of the line that is screening by the other layers, in the continuum model, eV": 0.02}], "the_same_atoms_in_the_clean_stack": [{"atom": "As50", "place": "9.7 Å into the In₀.₅Ga₀.₅As from interface 1", "bonds_angstrom": {"Ga58": 2.485, "Ga42": 2.497, "In45": 2.624, "In61": 2.629}, "iao_charge": -0.17, "As 3d shift, eV": {"HSE06": 0.0, "r²SCAN": 0.01, "PBEsol": 0.01}, "parts_of_PBEsol's_shift_eV": {"initial_state": 0.01, "final_state": 0.0}}, {"atom": "As65", "place": "6.9 Å into the In₀.₅Ga₀.₅As from interface 1", "bonds_angstrom": {"Ga74": 2.465, "Ga58": 2.472, "In57": 2.62, "In73": 2.641}, "iao_charge": -0.17, "As 3d shift, eV": {"HSE06": 0.0, "r²SCAN": 0.01, "PBEsol": 0.02}, "parts_of_PBEsol's_shift_eV": {"initial_state": 0.0, "final_state": 0.02}}], "with_the_defect": [{"charge": "+1", "net_spin_moment_mu_B": 0, "Fermi levels at which our DFT code's HSE06 has it lowest of the charges that stayed at the defect, in eV over the valence edge of In₀.₅Ga₀.₅As where that layer comes nearest, in a gap of 0.52 eV": [0.0, 0.52], "place": "8.8 Å into the In₀.₅Ga₀.₅As from interface 1", "new_bonds_angstrom": {"As49–As248": 2.48, "As50–H249": 1.52, "As65–As248": 2.47, "As66–As248": 2.46}, "atoms_with_a_hole": [{"atom": "As248", "which": "added", "place": "8.1 Å into the In₀.₅Ga₀.₅As from interface 1", "bonds_angstrom": {"As66": 2.456, "As65": 2.473, "As49": 2.477}, "bond_angles_degrees": [109, 109, 111], "iao_charge": 0.14, "As 3d shift, eV": {"HSE06": 1.33, "r²SCAN": 1.33, "PBEsol": 1.12}, "parts_of_PBEsol's_shift_eV": {"initial_state": 1.14, "final_state": -0.02}}, {"atom": "As50", "which": "bonded to the added H", "place": "9.4 Å into the In₀.₅Ga₀.₅As from interface 2", "bonds_angstrom": {"H249": 1.521, "Ga42": 2.446, "In61": 2.602, "In45": 2.606}, "iao_charge": -0.13, "As 3d shift, eV": {"HSE06": 0.07, "r²SCAN": 0.08, "PBEsol": 0.04}, "parts_of_PBEsol's_shift_eV": {"initial_state": -0.07, "final_state": 0.11}, "change_eV": {"HSE06": 0.07, "r²SCAN": 0.08, "PBEsol": 0.03}, "parts_of_PBEsol's_change_eV": {"initial_state": -0.08, "final_state": 0.11}}, {"atom": "As65", "which": "bonded to the added As", "place": "6.8 Å into the In₀.₅Ga₀.₅As from interface 1", "bonds_angstrom": {"As248": 2.473, "Ga74": 2.511, "In73": 2.653, "In57": 2.679}, "iao_charge": -0.1, "As 3d shift, eV": {"HSE06": 0.65, "r²SCAN": 0.63, "PBEsol": 0.53}, "parts_of_PBEsol's_shift_eV": {"initial_state": 0.59, "final_state": -0.06}, "change_eV": {"HSE06": 0.64, "r²SCAN": 0.61, "PBEsol": 0.51}, "parts_of_PBEsol's_change_eV": {"initial_state": 0.59, "final_state": -0.08}}], "near_atoms_angstrom": {"As248": [-0.45, 0.66, 0.63], "H249": [0.45, -0.66, -0.63], "As50": [1.35, -1.55, -1.47], "As65": [-1.89, -0.82, 1.99], "As49": [-1.86, 2.0, -0.9], "As66": [0.84, 2.1, 2.14], "In45": [2.69, 0.4, -2.57], "In61": [2.67, -2.6, 0.52], "Ga42": [-0.42, -2.73, -2.67], "Ga74": [-0.4, -2.42, 3.23], "Ga44": [-0.36, 3.34, -2.45], "In63": [2.49, 3.41, 0.49], "In77": [2.56, 0.53, 3.5], "As34": [0.98, 1.82, -3.9], "As51": [-1.78, -3.96, -1.01], "As33": [-1.75, -1.1, -3.97], "As68": [0.95, -3.99, 1.91], "In59": [-3.5, 3.43, 0.55], "Ga76": [-0.65, 3.5, 3.54]}, "PBEsol's initial-state changes of the near atoms' lines, with no hole, eV": {"As50 3d": -0.08, "As65 3d": 0.59, "As49 3d": 0.58, "As66 3d": 0.52, "In45 3d": 0.15, "In61 3d": 0.16, "Ga42 2p": 0.13, "Ga74 2p": 0.27, "Ga44 2p": 0.25, "In63 3d": 0.27, "In77 3d": 0.28, "As34 3d": 0.21, "As51 3d": 0.21, "As33 3d": 0.21, "As68 3d": 0.21, "In59 3d": 0.16, "Ga76 2p": 0.17}}], "agreement_of_the_functionals_on_the_changes": {"margin": 0.1, "all methods": {"on_each_atom's_sign": {"agree": 1, "disagree": 0, "too_close_to_tell": 1}, "on_each_pair's_order": {"agree": 1, "disagree": 0}}, "r²SCAN against HSE06": {"on_each_atom's_sign": {"agree": 1, "disagree": 0, "too_close_to_tell": 1}, "on_each_pair's_order": {"agree": 1, "disagree": 0}, "mean_difference": -0.01, "mean_absolute_difference_as_percent_of_the_mean_size": 5.6, "mean_absolute_difference_in_changes_between_atoms_as_percent_of_their_mean_size": 7.0}, "PBEsol against HSE06": {"on_each_atom's_sign": {"agree": 1, "disagree": 0, "too_close_to_tell": 1}, "on_each_pair's_order": {"agree": 1, "disagree": 0}, "mean_difference": -0.085, "mean_absolute_difference_as_percent_of_the_mean_size": 23.9, "mean_absolute_difference_in_changes_between_atoms_as_percent_of_their_mean_size": 15.8}}, "median minutes for one hole on 32 CPUs, with each functional starting from the last one's orbitals": {"PBEsol": 5.2, "r²SCAN": 6.3, "HSE06": 34.3}, "run_times": ["single points of the ground state in VASP, in PBEsol, then r²SCAN, then HSE06, 2 runs (247 to 248 atoms): 3,678 to 4,898 s each on 32 vCPUs (AMD EPYC).", "single points with a core hole in VASP, in PBEsol, then r²SCAN, then HSE06, 5 runs (247 to 248 atoms): 2,231 to 4,138 s each on 32 vCPUs (AMD EPYC)."]}